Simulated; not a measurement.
{"formula": "La2Pt2Ga", "space_group": "C2/c", "property": "relaxed structure and formation energy", "method": {"name": "r²SCAN", "program": "our DFT code", "known_error": "On alloys and other crystals with few anions or none in our tests, it missed measured formation enthalpies by 0.05 eV per atom and volumes by 1.5% on average. Its competing phases and elements may have used any of our builds. Put on one zero, their energies agreed within 0.13 meV per atom in nine of ten, but about one magnetic run in fifty ended in another state."}, "notes": ["A learned potential took the relaxation's first steps, and DFT finished it. No distortion of lower symmetry was looked for, except any that an order of spins or orbitals brings, so the crystal may be unstable against one.", "The values with spin–orbit coupling rest on a further run, with no atom moved. All the others leave it out. In our tests on six compounds, our DFT code and VASP differed by 0.01 eV per atom on average in the coupling's effect on the formation energy.", "The hull is built from a list of measured and predicted phases of these elements, in the same method. Most of those were relaxed by a learned potential and then loosely by DFT, which in a few left the potential's cell as it was.", "In our tests the cohesive energies of 22 transition metals missed by 0.4 eV per atom on average, and a compound carries its elements' errors in proportion.", "The states at the Fermi level are averaged over about 0.1 eV.", "The formation energy is relative to double hcp La, fcc Pt and α-Ga.", "Our list of phases has no other structure of this formula, so none was compared."], "structure": {"cell": {"a": 9.959, "b": 5.753, "c": 8.25, "beta": 105.05}, "sites": [["La", "8f", 0.1501, 0.1442, 0.1516], ["Pt", "8f", 0.13, 0.3708, 0.5001], ["Ga", "4e", 0, 0.6542, 0.25]], "relaxed_in": "r²SCAN", "before_relaxation": {"source": "a calculated one from the Alexandria database", "space_group": "C2/c", "cell": {"a": 10.022, "b": 5.757, "c": 8.286, "beta": 105.02}, "sites": [["La", "8f", 0.1501, 0.1445, 0.1507], ["Pt", "8f", 0.1302, 0.3692, 0.5005], ["Ga", "4e", 0, 0.6559, 0.25]]}}, "values": {"formation_energy_eV_per_atom": -1.121, "energy_above_hull_meV_per_atom": 62, "cohesive_energy_eV_per_atom": 5.53, "band_gap_eV": 0.0, "states_at_fermi_level_per_eV_per_atom": 0.59, "unenhanced_sommerfeld_coefficient_mJ_per_K2_per_mol_of_atoms": 1.4, "density_g_per_cm3": 10.73, "volume_Å3_per_atom": 22.82, "magnetic_order": "none", "formation_energy_with_spin_orbit_eV_per_atom": -1.102, "band_gap_with_spin_orbit_eV": 0.0, "states_at_fermi_level_with_spin_orbit_per_eV_per_atom": 0.63, "dimensions_of_bonding": 3, "is_polar": false, "nearest_neighbours_Å": {"Pt–Ga": 2.68, "La–Pt": 3.04}, "neighbours": {"La": "6 Pt at 3.04 to 3.21 Å, 4 Ga at 3.37 to 3.48 Å and 5 La (2 at 3.63, 2 at 3.75 and 1 at 3.78 Å)", "Pt": "2 Ga at 2.68 and 2.71 Å, 2 Pt at 2.77 and 2.98 Å and 6 La at 3.04 to 3.21 Å", "Ga": "4 Pt (2 at 2.68 and 2 at 2.71 Å) and 8 La at 3.37 to 3.48 Å [distorted icosahedron]"}, "lowest_mixture_of_other_formulas": [{"formula": "LaPtGa", "space_group": "Pnma", "share_of_atoms": 0.6, "formation_energy_eV_per_atom": -1.123, "structure_is_from": "the Materials Project"}, {"formula": "LaPt", "space_group": "Cmcm", "share_of_atoms": 0.4, "formation_energy_eV_per_atom": -1.273, "structure_is_from": "the Materials Project"}], "energy_above_that_mixture_meV_per_atom": 62}, "notes_on_the_results": {"notes": ["No lower state came from starting with parallel or opposed spins."]}, "run_times": {"relaxation_and_ground_state": ["The learned potential PET-MAD, first guess at the structure, which DFT may not use (10 atoms): 10 s on 4 vCPUs (AMD EPYC).", "Our DFT code, r²SCAN single point, 2 runs (10 atoms): 15 s (144 k-points, light settings) and 45 s (48 k-points, spin-polarised) on 4 vCPUs (Intel Xeon).", "Our DFT code, r²SCAN single point, 9 runs: from 10 s (10 atoms, 144 k-points, spin-polarised, light settings) to 39 s (20 atoms, 72 k-points, spin-polarised, light settings) on 16 vCPUs, summing to 3.4 min.", "Our DFT code, r²SCAN relaxation (10 atoms, 192 k-points, 6 steps): 38 s on 16 vCPUs (Intel Xeon).", "Our DFT code, r²SCAN single point with band energies (10 atoms, 196 k-points, bands at 280 k-points): 21 s on 16 vCPUs (Intel Xeon).", "Our DFT code, r²SCAN single point with density of states (10 atoms, 90 k-points, 720-point k-mesh for the density of states): 16 s on 16 vCPUs (Intel Xeon).", "Our DFT code, r²SCAN+SOC single point with density of states (10 atoms, 90 k-points, 720-point k-mesh for the density of states): 85 s on 16 vCPUs (Intel Xeon).", "Together these used 1.7 vCPU-hours."]}}